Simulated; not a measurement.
{"conductor": "Ir (fcc)", "space_group": "Fm-3m (225)", "shape": "a free-standing wire along [111]", "atoms_in_the_bare_cut's_repeat": "Ir7", "nominal_diameter_nm_at_r²SCAN's_lattice": 0.44, "series": ["The wires of Ir (fcc) along [111]"], "about": "The ballistic conductance counts the channels that are open along the current, with the atoms at rest. It's the most that this perfect periodic structure could pass, with ideal contacts, and isn't a resistivity: a real line conducts far less once it's longer than a mean free path, and roughness can scatter its surface's states most.", "method": "Plane-wave PAW DFT in VASP, in r²SCAN, PBEsol and RPBE, at 450 eV, with the datasets Ir, about 11 Å of vacuum and no dipole correction. The structure is r²SCAN's, and in PBEsol and RPBE it's scaled evenly to that method's own bulk volume, without being relaxed again. The self-consistent run, which gives the work function, has a Gaussian smearing of 0.06 eV, and k-points that span 150 Å or more. In its fixed potential we took the bands and their slopes at 40 k-points in r²SCAN, on a mesh that is 4 times as fine near the Fermi level. Our own script then continued each level linearly across its cell of that mesh, found the chemical potential at 300 K, and averaged the number of open channels over the electrons' energies. The bulk's values are calculated likewise, along the same direction. The nominal diameter and cross-section are those of a cylinder that holds the conductor's atoms at the bulk's mean volume for an atom. The excess energy is at 0 K, over as much of the bulk crystal as its atoms make. 1 fΩ m² is 10⁻¹⁵ Ω m², and one quantum is 77.5 µS.", "structure_found_by": "Of the round cuts of about this diameter through the crystal, we took the one that breaks the fewest bonds for its girth, by a count of bonds and not by DFT. It keeps r²SCAN's bulk lattice along its axis, in the shortest repeat. PBEsol relaxed all its atoms, both as cut and from a shaken start with no symmetry. The shaken one ended 0.204 eV lower, and r²SCAN then relaxed that. Longer repeats and other packings weren't searched, so it needn't be the lowest form, and a real wire might reconstruct or break up. r²SCAN's relaxation has 0.1 eV of smearing, and k-points that span 40 Å or more. With those it also tried a start with parallel moments and one with mixed signs, and larger moments where a start didn't settle. The cell is 0.474 eV lower with moments, so it was relaxed again with them. r²SCAN's final run at that structure had a largest moment of 0.57 μB and a conductance along [111] of 0.0184 per fΩ m². It started from the relaxation's moments on the atoms, which needn't restart the relaxation's state. Another start ended 152 meV lower, with a largest moment of 1.55 μB and a conductance along [111] of 0.0335 per fΩ m². We then relaxed it once more, from that other start, with the final run's settings, and with each stage taking the last one's density. It then lay 363 meV below the first of those two states. The results are all at this last structure, where the other methods start from its moments, and take a start from larger ones only if it ends over 3 meV lower. Another magnetic order may be lower still.", "tests": "Our sums gave free electrons' exact conductance within 1% in one, two and three dimensions, but they can miscount at a node or a small gap, usually upwards, unless the mesh there is very fine. Several metals' bulk conductances are within about 1% of those that a second code, our DFT code, gave by another method, and CoSi's and CuAl2's within 3%. A finer mesh moved most tested bulks' by at most about 1%. In six wires, of Cu, Ru, Mo, NiAl, CoSi and NbAs, a cutoff of 600 eV, 5 Å more vacuum or denser k-points in the self-consistent run moved r²SCAN's conductance by at most 1.3%, its excess energy by 0.2% and its work function by 0.09 eV (2%). Two other settings matter more. ", "lab_check": "The conductance hasn't been checked against measurements. The work functions missed our check, on 24 clean faces of ten elements, in films of 1.5 nm or more, against Derry, Kern and Worth's recommended values (as arXiv:1902.07811 quotes them). On average r²SCAN's were 0.28 eV (5.9%) off, PBEsol's 0.20 eV (4.2%) and RPBE's 0.41 eV (8.7%), mostly too low, where our mark was 5%. Their changes between faces were 38 to 43% off, against a mark of 35%, though about 89% had the right sign.", "doubts": ["Some of these results are doubtful; see the notes after them."], "results": {"r²SCAN": {"ballistic_conductance_along": {"[111]": {"in_quanta_of_2e2_over_h": 0.102, "per_area_of_the_cross_section_per_fOhm_m2": 0.0527, "the_bulk's_per_fOhm_m2": 1.89, "over_the_bulk's": 0.028, "quanta_with_the_chemical_potential_shifted_by_eV": {"-0.2": 0.999, "-0.1": 0.655, "+0.1": 0.865, "+0.2": 1.35}, "conductivity_over_the_bulk's_if_all_states_had_one_lifetime": 0.0038}}, "gap_eV": 0.15, "density_of_states_at_the_chemical_potential_per_eV_and_atom_of_the_conductor": 0.205, "the_bulk's_density_of_states": 0.876, "work_function_eV": 4.9, "excess_energy_eV_per_atom": 2.721, "excess_energy_per_nominal_surface_J_m2": 3.33, "moments_in_the_atoms'_spheres_muB": {"least": 0.36, "most": 1.49, "sum": 7.52}}, "PBEsol": {"lengths_scaled_by": 0.9951, "ballistic_conductance_along": {"[111]": {"in_quanta_of_2e2_over_h": 0.346, "per_area_of_the_cross_section_per_fOhm_m2": 0.181, "the_bulk's_per_fOhm_m2": 1.93, "over_the_bulk's": 0.0939, "quanta_with_the_chemical_potential_shifted_by_eV": {"-0.2": 2.01, "-0.1": 1.41, "+0.1": 0.638, "+0.2": 0.732}, "percent_in_the_up_spin": 25, "conductivity_over_the_bulk's_if_all_states_had_one_lifetime": 0.0088}}, "gap_eV": 0.08, "density_of_states_at_the_chemical_potential_per_eV_and_atom_of_the_conductor": 0.923, "the_bulk's_density_of_states": 0.895, "work_function_eV": 4.95, "excess_energy_eV_per_atom": 3.023, "excess_energy_per_nominal_surface_J_m2": 3.74, "moments_in_the_atoms'_spheres_muB": {"least": 0.4, "most": 1.41, "sum": 7.3}, "another_state_of_the_spins": {"from": "the relaxation's own state, so the values above are from larger starting moments", "the_cell's_energy_over_the_state_above_eV": 0.061, "moments_muB": {"least": 0.22, "most": 0.79, "sum": 4.14}, "conductance_per_area_per_fOhm_m2": {"[111]": 0.383}}}, "RPBE": {"lengths_scaled_by": 1.0091, "ballistic_conductance_along": {"[111]": {"in_quanta_of_2e2_over_h": 0.223, "per_area_of_the_cross_section_per_fOhm_m2": 0.113, "the_bulk's_per_fOhm_m2": 1.88, "over_the_bulk's": 0.0602, "quanta_with_the_chemical_potential_shifted_by_eV": {"-0.2": 1.77, "-0.1": 0.953, "+0.1": 0.796, "+0.2": 1.16}, "percent_in_the_up_spin": 4, "conductivity_over_the_bulk's_if_all_states_had_one_lifetime": 0.0076}}, "gap_eV": 0.09, "density_of_states_at_the_chemical_potential_per_eV_and_atom_of_the_conductor": 0.475, "the_bulk's_density_of_states": 0.967, "work_function_eV": 4.76, "excess_energy_eV_per_atom": 2.372, "excess_energy_per_nominal_surface_J_m2": 2.85, "moments_in_the_atoms'_spheres_muB": {"least": 0.4, "most": 1.45, "sum": 7.51}}, "PBEsol+SOC": {"no_result": "It's magnetic in PBEsol, and we added spin–orbit coupling only where there are no moments."}}, "agreement_on_the_conductance_per_area": {"[111]": {"range_across_methods_as_percent_of_their_mean": 111, "it_is": "below the bulk's in every method"}}, "inside_the_wire": {"about": "In r²SCAN.", "a_bond_joins_atoms_of_the_ideal_cut_within_A": 3.27, "percent_of_the_bulk's_bonds_lost": 57, "mean_change_in_a_bond's_length_percent": -4.4, "widest_distance_across_between_nuclei_A": 3.0, "percent_of_atoms_that_lost_a_bond": 100}, "structure_in_r²SCAN": {"repeat_A": [[6.6725, 0.0, 0.0]], "currents'_directions": {"[111]": [1.0, 0.0, 0.0]}, "atoms_A": [["Ir", -0.011, 3.152, 6.245], ["Ir", 4.345, 4.258, 4.721], ["Ir", 2.39, 5.093, 6.132], ["Ir", 2.176, 2.953, 4.819], ["Ir", 4.507, 4.287, 7.232], ["Ir", 4.377, 2.112, 6.02], ["Ir", 2.267, 2.869, 7.299]], "their_moments_muB": [0.36, 1.46, 1.49, 1.16, 1.22, 0.93, 0.9]}, "notes_on_the_results": {"doubts": ["It has moments in r²SCAN, unlike the bulk in these runs. r²SCAN tends to overestimate a metal's moments, so they may be too large or spurious.", "In r²SCAN two starts ended in different states of the spins, and this is the lowest that we found.", "In r²SCAN, PBEsol and RPBE it has a gap, so only thermal carriers conduct, and their number is very unsure, as these functionals usually underestimate gaps. The work function is then counted from within that gap.", "In PBEsol two starts ended in different states of the spins. "]}, "run_times": ["r²SCAN relaxation of a bulk crystal, in VASP, 2 runs (1 atoms): 13 to 29 s each on 16 vCPUs (AMD EPYC).", "r²SCAN bands of a bulk crystal, in VASP (1 atoms): 200 s on 16 vCPUs (AMD EPYC).", "PBEsol relaxation of a bulk crystal, in VASP, 2 runs (1 atoms): 6 to 26 s each on 16 vCPUs (AMD EPYC).", "PBEsol bands of a bulk crystal, in VASP (1 atoms): 95 s on 16 vCPUs (AMD EPYC).", "RPBE relaxation of a bulk crystal, in VASP, 2 runs (1 atoms): 7 to 15 s each on 16 vCPUs (AMD EPYC).", "RPBE bands of a bulk crystal, in VASP (1 atoms): 379 s on 16 vCPUs (AMD EPYC).", "PBEsol bands with spin–orbit coupling of a bulk crystal, in VASP (1 atoms): 740 s on 16 vCPUs (AMD EPYC).", "PBEsol relaxation of a wire, in VASP, which ended unfinished (7 atoms): 331 s on 16 vCPUs (AMD EPYC).", "PBEsol relaxation of a wire, in VASP, 2 runs (7 atoms): 64 to 73 s each on 16 vCPUs (AMD EPYC).", "r²SCAN relaxation of a wire, in VASP, 2 runs (7 atoms): 168 to 199 s each on 16 vCPUs (AMD EPYC, Intel Xeon).", "r²SCAN single point of a wire, in VASP, 6 runs (7 atoms): 277 to 4,181 s each on 16 vCPUs (AMD EPYC, Intel Xeon).", "r²SCAN relaxation of a wire, in VASP, which ended unfinished, 5 runs (7 atoms): 248 to 1,340 s each on 16 vCPUs (AMD EPYC, Intel Xeon).", "r²SCAN bands of a wire, in VASP, 2 runs (7 atoms): 1,077 to 2,288 s each on 16 vCPUs (AMD EPYC, Intel Xeon).", "r²SCAN single point of a bulk crystal, in VASP (1 atoms): 117 s on 16 vCPUs (AMD EPYC).", "PBEsol bands of a wire, in VASP, 3 runs (7 atoms): 414 to 546 s each on 16 vCPUs (AMD EPYC, Intel Xeon).", "PBEsol single point of a wire, in VASP, 2 runs (7 atoms): 208 to 268 s each on 16 vCPUs (AMD EPYC).", "PBEsol single point of a bulk crystal, in VASP (1 atoms): 59 s on 16 vCPUs (Intel Xeon).", "RPBE bands of a wire, in VASP, 2 runs (7 atoms): 573 to 640 s each on 16 vCPUs (AMD EPYC).", "RPBE single point of a wire, in VASP, 2 runs (7 atoms): 160 to 176 s each on 16 vCPUs (Intel Xeon).", "RPBE single point of a bulk crystal, in VASP (1 atoms): 43 s on 16 vCPUs (AMD EPYC).", "r²SCAN relaxation and then bands of a wire, in VASP (7 atoms): 7,999 s on 16 vCPUs (Intel Xeon)."]}